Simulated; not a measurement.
{"material": "amorphous Fe₅₉Mn₁₇Ta₁₆Mo₈", "nominal_atomic_percent": {"Fe": 59.0, "Mn": 17.0, "Mo": 8.0, "Ta": 16.0}, "how_its_cells_were_made": "The learned potential PET-OMat-S 1.0 cooled 4 melts of about 100 atoms (starting temperature 1700 to 1900 K) at 13 to 41 K/ps, with its pressure corrected to DFT's, to 45% of their starting temperature, and then to 300 K in a few ps. VASP, in r²SCAN at one k-point, with collinear spin from a ferromagnetic start, then relaxed each glass's atoms and volume at 0 K. So fast a quench leaves more disorder than a real glass has, and the composition may really crystallise or unmix.", "cell": "Number 2 of 4. One cell's values scatter about the glass's.", "atoms_in_the_cell": {"Fe": 60, "Mn": 18, "Mo": 8, "Ta": 16}, "structure": {"method": "A learned potential's quench, relaxed in r²SCAN by VASP.", "cubic_cell_side_angstrom": 11.097, "positions_angstrom": {"Fe": [[4.89, 6.15, 7.93], [0.04, 4.68, 4.21], [10.77, 2.04, 4.4], [8.09, 0.31, 8.38], [4.44, 7.69, 1.15], [0.6, 1.79, 1.19], [1.52, 3.42, 5.62], [2.64, 6.03, 8.49], [1.68, 9.94, 9.81], [2.37, 0.27, 0.46], [1.97, 4.94, 10.7], [7.8, 8.91, 7.87], [5.63, 8.21, 7.06], [8.76, 10.54, 4.19], [0.89, 4.55, 1.9], [7.63, 2.08, 1.0], [5.85, 7.81, 3.1], [11.07, 10.45, 0.53], [7.5, 4.14, 2.47], [10.65, 9.11, 3.54], [3.93, 3.74, 8.84], [7.65, 6.8, 9.05], [4.75, 9.04, 4.96], [6.52, 10.07, 3.51], [2.52, 5.33, 4.11], [0.89, 7.05, 3.6], [0.76, 5.82, 6.55], [4.07, 9.76, 2.49], [9.22, 9.25, 6.05], [3.18, 4.83, 6.55], [6.37, 9.13, 0.99], [2.62, 6.2, 1.7], [0.4, 6.53, 0.69], [6.05, 4.16, 0.72], [7.91, 2.49, 9.65], [3.35, 3.89, 1.67], [0.02, 10.78, 5.27], [2.22, 9.44, 4.48], [6.37, 4.07, 4.61], [7.15, 8.22, 5.22], [2.16, 1.11, 4.96], [4.26, 10.71, 6.65], [9.45, 6.5, 10.59], [10.05, 0.67, 2.56], [8.29, 8.3, 3.15], [1.65, 2.83, 3.24], [0.7, 1.08, 9.64], [3.44, 7.54, 3.48], [6.24, 1.96, 5.6], [0.64, 1.45, 6.91], [3.44, 1.53, 2.14], [1.19, 8.08, 8.11], [5.47, 2.75, 2.55], [9.98, 2.17, 8.45], [7.84, 3.18, 7.12], [0.38, 8.42, 5.89], [9.88, 7.49, 7.9], [10.36, 3.58, 6.44], [0.38, 6.06, 9.25], [9.84, 3.14, 2.26]], "Mn": [[5.04, 5.47, 2.69], [4.24, 9.95, 10.89], [8.77, 3.89, 4.64], [3.46, 2.16, 6.77], [5.54, 7.8, 9.9], [5.44, 3.99, 6.82], [7.44, 6.11, 3.87], [3.62, 8.87, 8.4], [9.77, 8.33, 1.28], [2.35, 2.64, 10.77], [5.76, 10.16, 8.64], [5.69, 0.4, 1.67], [8.36, 4.41, 0.11], [6.87, 0.2, 10.56], [6.76, 10.59, 6.11], [5.06, 6.26, 5.2], [8.23, 10.56, 1.57], [10.91, 8.38, 10.17]], "Mo": [[1.89, 10.41, 7.1], [4.41, 5.52, 10.89], [8.44, 9.13, 10.28], [9.65, 6.63, 5.19], [4.01, 3.41, 4.49], [7.1, 6.6, 0.95], [1.78, 8.81, 1.51], [9.46, 0.93, 10.73]], "Ta": [[10.75, 3.7, 10.77], [2.51, 7.6, 10.42], [9.44, 4.84, 8.42], [6.47, 4.5, 9.2], [3.25, 0.77, 9.01], [4.97, 2.16, 10.9], [7.57, 1.57, 3.5], [9.1, 1.13, 6.18], [4.57, 0.52, 4.26], [1.38, 0.02, 2.88], [7.4, 5.93, 6.6], [10.46, 10.29, 8.27], [1.34, 3.58, 8.29], [2.88, 7.5, 6.14], [5.83, 1.68, 8.09], [9.57, 5.78, 2.31]]}}, "density": {"method": "The volume that VASP's r²SCAN gave after the learned potential's quench.", "known_error": "Against 31 measured amorphous metals it was 3% high on average, and its root-mean-square error in a change was 9%.", "g_per_cm3": 9.72}}